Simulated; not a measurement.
{"formula": "AgCuIn2Se4", "space_group": "I-4", "property": "electric field gradients and quadrupole couplings", "method": {"name": "r²SCAN+rVV10", "program": "dft", "known_error": "In our tests on 74 crystals, 83 quadrupole couplings of various elements lay typically 10% from the measured ones, and within 25% four times in five, though small ones can be far off."}, "notes": ["The gradients are for atoms at rest. Vzz is the tensor's principal value of largest size. A coupling is the size of eQVzz/h, for the isotope's tabulated quadrupole moment Q (Stone, IAEA, INDC(NDS)-0833, 2021). A site's number counts its element's sites in the structure's order.", "Spin–orbit coupling is left out, which can move the gradients at and beside In. In our tests it moved some heavy elements' by next to nothing, and Bi's in Bi₂Se₃ by over half.", "The remaining notes are on the crystal's structure and ground state.", "r²SCAN+rVV10 puts Cu's and Ag's filled d levels too high, so such a compound's gap is typically 0.6 to 1.1 eV too narrow, and can close."], "structure": {"cell": {"a": 5.914, "c": 11.824}, "sites": [["Ag", "2a", 0, 0, 0], ["Cu", "2c", 0, 0.5, 0.25], ["In", "2b", 0, 0, 0.5], ["In", "2d", 0, 0.5, 0.75], ["Se", "8g", 0.234, 0.2628, 0.3678]], "relaxed_in": "r²SCAN+rVV10", "starting_structure": "a calculated one from the Materials Project"}, "values": {"sites": {"Ag": {"Vzz_1e21_V_per_m2": -0.27, "asymmetry": 0.0}, "Cu": {"Vzz_1e21_V_per_m2": 0.97, "asymmetry": 0.0, "Vzz_axis": "along c", "isotope": "63Cu", "quadrupole_coupling_size_MHz": 5.14, "highest_NQR_line_MHz": 2.57}, "In1": {"Vzz_1e21_V_per_m2": -2.96, "asymmetry": 0.0, "isotope": "115In", "quadrupole_coupling_size_MHz": 55.2, "highest_NQR_line_MHz": 9.21}, "In2": {"Vzz_1e21_V_per_m2": 2.39, "asymmetry": 0.0, "isotope": "115In", "quadrupole_coupling_size_MHz": 44.6, "highest_NQR_line_MHz": 7.43}, "Se": {"Vzz_1e21_V_per_m2": -15.7, "asymmetry": 0.65}}}, "ground_state": {"method": "r²SCAN+rVV10", "program": "dft", "energy_above_hull_meV_per_atom": 4, "magnetic_order": "none"}, "notes_on_the_results": {"notes": ["By Löwdin's projections, Cu's d orbitals hold 9.82 electrons, and dxy + dx²−y² − (dxz + dyz)/2 − dz² is +0.01, with z along the axis of Vzz. These counts move charge from anions to cations, so they compare only between sites with like neighbours, and to about 0.03 electron. A positive imbalance makes Vzz more positive, but uneven p orbitals, which aren't counted, often outweigh it."]}, "run_times": {"this_property": ["r²SCAN+rVV10 single point with electric field gradients (8 atoms, 200 k-points): 39 s on 4 vCPUs (Intel Xeon).", "r²SCAN+rVV10 single point (8 atoms, 200 k-points): 37 s on 4 vCPUs (Intel Xeon).", "Together these used 5.1 vCPU-minutes."]}}